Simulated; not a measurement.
{"formula": "ZnAl3", "space_group": "R-3m", "property": "relaxed structure and formation energy", "method": {"name": "r²SCAN", "program": "dft", "known_error": "On alloys and other crystals with few anions or none in our tests, it missed measured formation enthalpies by 0.05 eV per atom and volumes by 1.5% on average. Its competing phases and elements may have used any of our builds. Put on one zero, their energies agreed within 0.13 meV per atom in nine of ten, but about one magnetic run in fifty ended in another state."}, "notes": ["A learned potential took the relaxation's first steps, and DFT finished it. No distortion of lower symmetry was looked for, except any that an order of spins or orbitals brings, so the crystal may be unstable against one.", "The hull is built from a list of measured and predicted phases of these elements, in the same method. Most of those were relaxed by a learned potential and then loosely by DFT, which in a few left the potential's cell as it was.", "The states at the Fermi level are averaged over about 0.1 eV.", "A label such as Al1 counts that element's sites, in the structure's order.", "The formation energy is relative to hcp Zn and fcc Al."], "caution": "Some of these results are doubtful; see the notes after them.", "structure": {"cell": {"a": 2.808, "c": 27.419}, "sites": [["Zn", "3a", 0, 0, 0], ["Al", "3b", 0, 0, 0.5], ["Al", "6c", 0, 0, 0.2515]], "relaxed_in": "r²SCAN", "before_relaxation": {"source": "a calculated one from the Alexandria database", "space_group": "R-3m", "cell": {"a": 2.858, "c": 27.501}, "sites": [["Zn", "3a", 0, 0, 0], ["Al", "3b", 0, 0, 0.5], ["Al", "6c", 0, 0, 0.2512]]}}, "values": {"formation_energy_eV_per_atom": 0.019, "energy_above_hull_meV_per_atom": 19, "cohesive_energy_eV_per_atom": 3.04, "band_gap_eV": 0.0, "states_at_fermi_level_per_eV_per_atom": 0.34, "unenhanced_sommerfeld_coefficient_mJ_per_K2_per_mol_of_atoms": 0.79, "density_g_per_cm3": 3.89, "volume_Å3_per_atom": 15.61, "magnetic_order": "none", "dimensions_of_bonding": 3, "is_polar": false, "nearest_neighbours_Å": {"Zn–Al": 2.77, "Al–Al": 2.81}, "neighbours": {"Zn": "6 Al at 2.77 Å and 6 Zn at 2.81 Å [cuboctahedron]", "Al1": "12 Al (6 at 2.81 and 6 at 2.83 Å) [cuboctahedron]", "Al2": "3 Zn at 2.77 Å and 9 Al (6 at 2.81 and 3 at 2.83 Å) [cuboctahedron]"}, "lowest_mixture_of_other_formulas": [{"formula": "Al", "share_of_atoms": 0.75}, {"formula": "Zn", "share_of_atoms": 0.25}], "energy_above_that_mixture_meV_per_atom": 19}, "notes_on_the_results": {"notes": ["Another structure of this formula, one built by analogy with a form of MgAl₃, in space group I4/mmm, lies 22 meV per atom above the crystal.", "Not all of this formula's structures in our list were calculated, and another may lie nearer to the crystal in energy than the one that is 22 meV per atom higher.", "The relaxed crystal is itself among the listed phases, one from Alexandria.", "No moments survive from a start with parallel spins."]}, "run_times": {"relaxation_and_ground_state": ["The learned potential PET-MAD, first guess at the structure, which DFT may not use (4 atoms): 9 s on 4 vCPUs (AMD EPYC).", "r²SCAN single point, 3 runs (4 atoms): from 5 s (675 k-points, light settings) to 7 s (128 k-points, spin-polarised) on 4 vCPUs (AMD EPYC), summing to 18 s.", "r²SCAN relaxation (4 atoms, 675 k-points, 10 steps): 12 s on 4 vCPUs (AMD EPYC).", "r²SCAN relaxation (4 atoms, 3,456 k-points, 5 steps): 9 s on 16 vCPUs (AMD EPYC).", "r²SCAN single point with band energies (4 atoms, 784 k-points, bands at 338 k-points): 9 s on 4 vCPUs (AMD EPYC).", "Together these used 5.6 vCPU-minutes."]}}